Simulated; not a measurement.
{"formula": "NbMn2", "space_group": "P6_3/mmc", "property": "relaxed structure and ground state", "method": {"name": "revPBE", "program": "dft", "in_general": "The crystal is relaxed with density functional theory in a plane-wave PAW code, using revPBE, a GGA functional, with spin. DFT starts from a learned potential's guess (PET-MAD or PET-OMat) where that lies near the starting structure, and from the starting structure too where the guess goes far. A few collinear magnetic orders are tried wherever a moment survives, and the relaxation keeps the starting symmetry unless such an order lowers it. All this is at 0 K, for perfectly ordered crystals, without zero-point energy, spin–orbit coupling, a Hubbard U or long-range dispersion forces."}, "structure": {"cell": {"a": 4.846, "c": 7.972}, "sites": [["Nb", "4f", "1/3", "2/3", 0.0642], ["Mn", "2a", 0, 0, 0], ["Mn", "6h", 0.8288, 0.6576, 0.25]], "relaxed_in": "revPBE", "starting_structure": "a calculated one from the Materials Project", "before_relaxation": {"space_group": "P6_3/mmc", "cell": {"a": 5.088, "c": 7.937}, "sites": [["Nb", "4f", "1/3", "2/3", 0.0601], ["Mn", "2a", 0, 0, 0], ["Mn", "6h", 0.8302, 0.6604, 0.25]]}}, "values": {"volume_Å3_per_atom": 13.51, "density_g_per_cm3": 8.31, "formation_energy_eV_per_atom": -0.146, "band_gap_eV": 0.0, "magnetic_order": "antiferromagnetic", "net_spin_moment_μB_per_formula_unit": 0.0, "largest_atomic_spin_moment_μB": 1.09}, "notes_on_the_results": {"notes": ["Relaxed NbMn₂: space group P6_3/mmc, 12 atoms in the primitive cell, 13.51 Å³ per atom, 8.31 g/cm³", "Neighbours: Nb has 12 Mn (9 at 2.84 and 3 at 2.85 Å) and 4 Nb (1 at 2.96 and 3 at 2.98 Å). Mn1 has 6 Mn at 2.46 Å and 6 Nb at 2.84 Å [icosahedron]. Mn2 has 6 Mn (2 at 2.36, 2 at 2.46 and 2 at 2.49 Å) and 6 Nb (4 at 2.84 and 2 at 2.85 Å) [icosahedron].", "Formation energy: −0.146 eV per atom, from bcc Nb (space group Im-3m) and α-Mn (space group I-43m, taken as ferrimagnetic, unlike the real metal).", "Magnetism: antiferromagnetic, with no net moment. Spins are opposed in 2/3 of the Mn2–Mn2 pairs at 2.36 Å and in none of the Mn1–Mn2 pairs at 2.46 Å. The moments within atomic spheres, whose radii are about 0.4 of each atom's shortest bond and so grow with it, are Nb ±0.05; Mn1 ±1.09; Mn2 ±1.09 and ±0.88 μB.", "This is the lowest state found from 30 collinear starts. On the structure relaxed from parallel spins, rougher runs with fewer k-points give the states these energies in meV per Mn, by the share of pairs that are opposed: this order (2/3 of Mn2–Mn2 at 2.35 Å, none of Mn1–Mn2 at 2.45 Å, none of Mn1–Mn1 at 3.97 Å and 2/3 at 4.83 Å), −11.6; none of Mn2–Mn2 at 2.35 Å, half of Mn1–Mn2 at 2.45 Å, none of Mn1–Mn1 at 3.97 Å and none at 4.83 Å (0.5 to 0.9 μB on Mn), −1.6; parallel (0.4 to 0.8 μB on Mn), 0. With each relaxed and with the full k-points, this state lies 14.8 meV per Mn below parallel spins. The list leaves out further states, from +0.8 up.", "This order strains the crystal by up to 0.5% and shifts atoms by up to 0.02 Å, which is averaged out in the structure above.", "Band gap (revPBE): none, so it is a metal. The density of states at the Fermi level, averaged over about 0.1 eV, is 1.13 per eV per atom."]}, "run_times": {"this_calculation": ["revPBE single point, 9 runs (12 atoms): from 6 s (320 k-points, light settings) to 27 s (700 k-points, spin-polarised) on 4 vCPUs (AMD EPYC), summing to 2.1 min.", "revPBE single point, 7 runs (spin-polarised): from 14 s to 60 s (both of those: 24 atoms, 160 k-points, light settings) on 16 vCPUs, summing to 3.5 min.", "revPBE relaxation, 5 runs (spin-polarised): from 10 s (12 atoms, 320 k-points, 5 steps) to 37 s (24 atoms, 108 k-points, 7 steps) on 16 vCPUs, summing to 1.8 min.", "revPBE single point, 13 runs (12 atoms, spin-polarised, light settings): from 21 s (245 k-points) to 22 min (320 k-points) on 4 vCPUs, summing to 51 min.", "revPBE single point, 15 runs (spin-polarised, light settings): from 38 s to 5.5 min (both of those: 12 atoms, 320 k-points) on 16 vCPUs, summing to 36 min.", "revPBE single point (12 atoms, 320 k-points, spin-polarised, light settings): 56 s on 32 vCPUs (AMD EPYC).", "revPBE single point with band energies (24 atoms, 350 k-points, bands at 145 k-points, spin-polarised): 2.3 min on 16 vCPUs (Intel Xeon).", "Together these used 16 vCPU-hours."]}}